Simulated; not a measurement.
{"formula": "Tl4Pu3TiS8", "space_group": "R-3m", "property": "electric field gradients and quadrupole couplings", "method": {"name": "r²SCAN+rVV10", "program": "dft", "known_error": "In our tests on 74 crystals, none a known magnet or with a U, 83 quadrupole couplings lay typically 10% from the measured ones, but small ones can be far off, and in four salts with nearly degenerate d orbitals Fe's Mössbauer splittings were mostly 1.6 to 3 times too large."}, "notes": ["The gradients are for atoms at rest. Vzz is the tensor's principal value of largest size. A coupling is the size of eQVzz/h, for the isotope's tabulated quadrupole moment Q (Stone, IAEA, INDC(NDS)-0833, 2021). A site's number counts its element's sites in the structure's order.", "Spin–orbit coupling is left out, which can move the gradients at and beside Tl and Pu. In our tests it moved some heavy elements' by next to nothing, and Bi's in Bi₂Se₃ by over half.", "We haven't compared a gradient at Tl1 and Tl2 with measurement, so the known error doesn't cover it.", "The gradients are those of the magnetic state, whose order, uneven filling of the orbitals or slight distortion can give a site a gradient or an asymmetry that the structure's symmetry forbids. Where it makes a site's atoms differ, the largest is given. An NQR line leaves out the hyperfine field of that order, which would split it.", "The remaining notes are on the crystal's structure and ground state.", "A partly filled 5f shell has several states in r²SCAN, and a calculation can end in one that is up to 0.1 eV per atom above the lowest, with another gap and another ranking of the magnetic orders.", "r²SCAN puts the filled 5f levels of plutonium too high and the empty ones too low, so the real gap may be much wider than r²SCAN's.", "r²SCAN+rVV10 can choose the wrong magnetic order, or give one to a crystal that really has none."], "caution": "The crystal's structure or ground state is in some doubt; see the notes after the results.", "structure": {"cell": {"a": 7.956, "c": 22.231}, "sites": [["Tl", "3a", 0, 0, 0], ["Tl", "9e", 0.5, 0, 0], ["Pu", "9d", 0.5, 0, 0.5], ["Ti", "3b", 0, 0, 0.5], ["S", "6c", 0, 0, 0.2357], ["S", "18h", 0.1549, 0.8451, 0.5646]], "relaxed_in": "r²SCAN+rVV10", "starting_structure": "a calculated one from the Alexandria database"}, "values": {"sites": {"Tl1": {"Vzz_1e21_V_per_m2": -4.89, "asymmetry": 0.0}, "Tl2": {"Vzz_1e21_V_per_m2": -7.51, "asymmetry": 0.54}, "Pu": {"Vzz_1e21_V_per_m2": null}, "Ti": {"Vzz_1e21_V_per_m2": -6.94, "asymmetry": 0.0, "Vzz_axis": "along c", "isotope": "49Ti", "quadrupole_coupling_size_MHz": 41.5, "highest_NQR_line_MHz": 8.88}, "S1": {"Vzz_1e21_V_per_m2": 2.04, "asymmetry": 0.0, "isotope": "33S", "quadrupole_coupling_size_MHz": 3.42, "highest_NQR_line_MHz": 1.71}, "S2": {"Vzz_1e21_V_per_m2": 2.77, "asymmetry": 0.46, "isotope": "33S", "quadrupole_coupling_size_MHz": 4.65, "highest_NQR_line_MHz": 2.41}}}, "ground_state": {"method": "r²SCAN+rVV10", "program": "dft", "energy_above_hull_meV_per_atom": 38, "magnetic_order": "ferromagnetic", "kind_of_order_is_decided_in_this_method": false}, "notes_on_the_results": {"notes": ["In 10²¹ V/m², Vzz comes out as −10.3 (asymmetry 0.57) at Pu. That isn't given as a value, since the f shell may be partly filled, and this calculation can't be relied on for which of its orbitals are filled.", "The remaining notes are on the crystal's structure and ground state.", "The ground state's moments on plutonium are the spins alone, without the orbital moments that spin–orbit coupling brings. The real moments on plutonium, and their order, may be quite different, or they may vanish.", "The magnetic order is undecided, since the lowest states are too close to rank with confidence."]}, "run_times": {"this_property": ["r²SCAN+rVV10 single point with electric field gradients (16 atoms, 784 k-points, spin-polarised): 3.2 min on 32 vCPUs (Intel Xeon)."]}}